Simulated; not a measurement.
{"formula": "BaCaO2", "space_group": "Pnma", "property": "band gap", "method": {"name": "HSE06, without phonons or spin–orbit coupling, but for the values that name the coupling", "program": "dft", "known_error": "In our tests on four oxides of alkali or alkaline-earth metals to which it gave over 4 eV, HSE06 was 1.0 to 1.7 eV narrower than the measured band gap."}, "notes": ["In hindsight, the tests on four oxides probably overstate HSE06's error by about a fifth, since for Li₂O and CaO they set its indirect gap against a measured one that is probably direct. With its direct gaps for those two, HSE06 is about 0.8 to 1.35 eV too narrow."], "structure": {"cell": {"a": 6.256, "b": 3.713, "c": 12.127}, "sites": [["Ba", "4c", 0.0896, 0.25, 0.1421], ["Ca", "4c", 0.413, 0.25, 0.8926], ["O", "4c", 0.1561, 0.25, 0.752], ["O", "4c", 0.2158, 0.25, 0.4817]], "relaxed_in": "r²SCAN", "starting_structure": "a calculated one from the Materials Project"}, "values": {"band_gap_eV": 4.27, "gap_type": "direct", "valence_top_at": "Γ", "conduction_bottom_at": "Γ", "least_direct_gap_eV": 4.27, "band_gap_with_spin_orbit_eV": 4.27}, "ground_state": {"method": "r²SCAN", "program": "dft", "energy_above_hull_meV_per_atom": 59, "band_gap_eV": 3.3, "magnetic_order": "none"}, "notes_on_the_results": {"notes": ["Spin–orbit coupling doesn't change the gap in r²SCAN on this structure, and so is taken not to change HSE06's."]}, "run_times": {"this_property": ["HSE06 single point with band energies (16 atoms, 30 k-points, bands at 5 k-points): 19 s on 16 vCPUs (AMD EPYC).", "r²SCAN+SOC single point with band energies (16 atoms, 30 k-points, with a search for the band edges over many further k-points): 20 s on 16 vCPUs (AMD EPYC).", "Together these used 10 vCPU-minutes.", "Of these, the runs added for a study of the band edges with spin–orbit coupling (methods run: r²SCAN+SOC) used 5.3 vCPU-minutes.", "A calculation may also rest on runs that weren't added for it."]}}